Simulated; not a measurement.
{"formula": "Ba6AgSe2I3", "space_group": "C2/m", "property": "magnetic ground state among collinear orders", "method": {"name": "r²SCAN+rVV10", "program": "dft", "known_error": "On metals with no moment on V to Ni or in an f shell in our tests, it told rightly whether a magnet has a net moment or is an antiferromagnet in 4 of 7, gave moments to 7 of 18 that have no magnetic order, and made weak magnets' moments several times too large. Its competing phases and elements may have used any of our builds. Put on one zero, their energies agreed within 0.13 meV per atom in nine of ten, but about one magnetic run in fifty ended in another state."}, "notes": ["The moments are spins alone, and a site's is that within a sphere whose radius is about 0.4 of its atom's shortest bond.", "A label such as Ba1 counts that element's sites, in the structure's order.", "The values with spin–orbit coupling rest on a further run, with no atom moved and the spins started along c. All the others leave it out.", "r²SCAN+rVV10 can give a metal moments that are too large, or that the real one lacks, and can choose the wrong order."], "caution": "Some of these results are doubtful; see the notes after them.", "values": {"magnetic_order": "antiferromagnetic", "kind_of_order_is_decided_in_this_method": true, "net_moment_μB_per_formula_unit": 0.0, "site_moments_μB": {"Ag": [0.22, -0.22], "Ba1": [0.1, -0.1], "Ba2": [0.1, -0.1]}, "with_spin_orbit": {"sizes_of_spin_moments_μB": {"Ag": 0.22}}, "without_it_on_the_same_k_points": {"sizes_of_spin_moments_μB": {"Ag": 0.22}}, "list_of_orders": [{"order": "the ground state's order (spins opposed in none of the Ag–Ag pairs at 8.30 Å and all at 8.57 Å)", "energy_meV_per_magnetic_atom": -49}, {"order": "spins opposed in half of the Ag–Ag pairs at 8.30 Å and none at 8.57 Å", "energy_meV_per_magnetic_atom": -37}, {"order": "spins opposed in all of the Ag–Ag pairs at 8.30 Å and none at 8.57 Å", "energy_meV_per_magnetic_atom": -26}, {"order": "spins opposed in all of the Ag–Ag pairs at 8.30 Å and all at 8.57 Å", "energy_meV_per_magnetic_atom": -25}, {"order": "parallel spins", "energy_meV_per_magnetic_atom": 0}]}, "structure": {"cell": {"a": 8.301, "b": 14.377, "c": 8.564, "beta": 108.87}, "sites": [["Ag", "2a", 0, 0, 0], ["Ba", "4i", 0.2627, 0, 0.7832], ["Ba", "8j", 0.2395, 0.1676, 0.216], ["Se", "4g", 0, 0.3337, 0], ["I", "2d", 0, 0.5, 0.5], ["I", "4h", 0, 0.1682, 0.5]], "relaxed_in": "r²SCAN+rVV10", "starting_structure": "a calculated one from the Alexandria database"}, "ground_state": {"method": "r²SCAN+rVV10", "program": "dft", "energy_above_hull_meV_per_atom": 23}, "notes_on_the_results": {"notes": ["By their coarse meshes of k-points, the list's energies can be several meV off.", "Spins are parallel out to 8.30 Å, and opposed in all of the Ag–Ag pairs at 8.56 Å and in all at 9.81 Å. The spins form alternating (001) layers, 8.1 Å apart.", "This is the lowest state found from seven collinear starts. The list's distances and energies, per Ag, are from rougher runs with fewer k-points, on the structure relaxed from parallel spins. With the two compared states relaxed and with the full k-points, this state lies 44 meV per Ag below parallel spins. The list leaves out further states, from −13.2 up."]}}